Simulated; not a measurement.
{"formula": "Y3Pd13B2", "space_group": "P6/mmm", "property": "relaxed structure and formation energy", "method": {"name": "r²SCAN", "program": "dft", "known_error": "On alloys and other crystals with few anions or none in our tests, it missed measured formation enthalpies by 0.05 eV per atom and volumes by 1.5% on average. Its competing phases and elements may have used any of our builds. Put on one zero, their energies agreed within 0.13 meV per atom in nine of ten, but about one magnetic run in fifty ended in another state."}, "notes": ["A learned potential took the relaxation's first steps, and DFT finished it. No distortion of lower symmetry was looked for, except any that an order of spins or orbitals brings, so the crystal may be unstable against one.", "The hull is built from a list of measured and predicted phases of these elements, in the same method. Most of those were relaxed by a learned potential and then loosely by DFT, which in a few left the potential's cell as it was.", "In our tests the cohesive energies of 22 transition metals missed by 0.4 eV per atom on average, and a compound carries its elements' errors in proportion.", "The states at the Fermi level are averaged over about 0.1 eV.", "A label such as Y1 counts that element's sites, in the structure's order.", "Our list of phases has no other structure of this formula, so none was compared."], "values": {"formation_energy_eV_per_atom": -0.604, "energy_above_hull_meV_per_atom": 84, "cohesive_energy_eV_per_atom": 4.94, "band_gap_eV": 0.0, "states_at_fermi_level_per_eV_per_atom": 0.34, "unenhanced_sommerfeld_coefficient_mJ_per_K2_per_mol_of_atoms": 0.8, "density_g_per_cm3": 9.33, "volume_Å3_per_atom": 16.53, "magnetic_order": "none", "dimensions_of_bonding": 3, "is_polar": false, "nearest_neighbours_Å": {"Pd–B": 2.15, "Pd–Pd": 2.67, "Y–Pd": 3.06}, "neighbours": {"Y1": "12 Pd at 3.06 Å and 6 B at 3.08 Å", "Y2": "18 Pd (6 at 3.09, 6 at 3.33 and 6 at 3.68 Å)", "Pd1": "8 Pd (4 at 2.67 and 4 at 2.72 Å) and 4 Y at 3.33 Å [icosahedron]", "Pd2": "9 Pd (3 at 2.72, 3 at 2.77 and 3 at 3.08 Å) and 3 Y at 3.09 Å", "Pd3": "2 B at 2.15 Å (92° apart), 7 Pd (4 at 2.67, 2 at 2.77 and 1 at 2.99 Å) and 4 Y (2 at 3.06 and 2 at 3.68 Å)", "B": "6 Pd at 2.15 Å and 3 Y at 3.08 Å"}, "lowest_mixture_of_other_formulas": [{"formula": "Y2Pd6B", "space_group": "R-3m", "share_of_atoms": 0.5, "formation_energy_eV_per_atom": -0.847, "structure_is_from": "Alexandria"}, {"formula": "Pd4B", "space_group": "C2/c", "share_of_atoms": 0.278, "formation_energy_eV_per_atom": -0.246, "structure_is_from": "Alexandria"}, {"formula": "YPd3", "space_group": "Pm-3m", "share_of_atoms": 0.222, "formation_energy_eV_per_atom": -0.883, "structure_is_from": "the Materials Project"}], "energy_above_that_mixture_meV_per_atom": 84}, "structure": {"cell": {"a": 5.335, "c": 12.074}, "sites": [["Y", "1a", 0, 0, 0], ["Y", "2e", 0, 0, 0.3342], ["Pd", "3g", 0.5, 0, 0.5], ["Pd", "4h", "1/3", "2/3", 0.3144], ["Pd", "6i", 0.5, 0, 0.1239], ["B", "2c", "1/3", "2/3", 0]], "relaxed_in": "r²SCAN", "before_relaxation": {"source": "a guess, made by putting other elements into a known structure and scaling its cell", "space_group": "P6/mmm", "cell": {"a": 5.354, "c": 11.778}, "sites": [["Y", "1a", 0, 0, 0], ["Y", "2e", 0, 0, 0.3283], ["Pd", "3g", 0.5, 0, 0.5], ["Pd", "4h", "1/3", "2/3", 0.3183], ["Pd", "6i", 0.5, 0, 0.1338], ["B", "2c", "1/3", "2/3", 0]]}}, "notes_on_the_results": {"notes": ["The formation energy is relative to hcp Y (ferromagnetic in r²SCAN, unlike the real metal; the moments lower that metal by about 40 meV per Y atom), fcc Pd (ferromagnetic in r²SCAN, unlike the real metal; the moments lower that metal by about 10 meV per Pd atom) and α-rhombohedral B.", "The relaxed crystal is itself among the listed phases, one built by analogy.", "No lower state came from starting with parallel or opposed spins."]}, "run_times": {"relaxation_and_ground_state": ["The learned potential PET-MAD, first guess at the structure, which DFT may not use (18 atoms): 12 s on 4 vCPUs (AMD EPYC).", "r²SCAN single point, 8 runs (18 atoms): from 11 s (50 k-points, spin-polarised) to 47 s (324 k-points) on 4 vCPUs, summing to 3.9 min.", "r²SCAN single point, 4 runs (spin-polarised, light settings): from 8 s (18 atoms, 147 k-points) to 2.3 min (36 atoms, 96 k-points) on 16 vCPUs, summing to 3.4 min.", "r²SCAN relaxation (18 atoms, 147 k-points, 5 steps): 5 s on 16 vCPUs (AMD EPYC).", "r²SCAN single point with band energies (18 atoms, 256 k-points, bands at 76 k-points): 23 s on 16 vCPUs (Intel Xeon).", "Together these used 78 vCPU-minutes."]}}